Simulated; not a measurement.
{"material": "amorphous Fe₅₉B₃₂Cr₉", "nominal_atomic_percent": {"B": 32.0, "Cr": 9.0, "Fe": 59.0}, "how_its_cells_were_made": "The learned potential PET-OMat-S 1.0 cooled 4 melts of about 100 atoms (starting temperature 2400 to 2700 K) at 67 to 73 K/ps, with its pressure corrected to DFT's, to 45% of their starting temperature, and then to 300 K in a few ps. VASP, in r²SCAN at one k-point, with collinear spin from a ferromagnetic start, then relaxed each glass's atoms and volume at 0 K. So fast a quench leaves more disorder than a real glass has, and the composition may really crystallise or unmix.", "cell": "Number 2 of 4. One cell's values scatter about the glass's.", "atoms_in_the_cell": {"B": 32, "Cr": 9, "Fe": 59}, "structure": {"method": "A learned potential's quench, relaxed in r²SCAN by VASP.", "cubic_cell_side_angstrom": 9.916, "positions_angstrom": {"B": [[7.69, 3.48, 8.12], [1.01, 5.64, 4.76], [6.78, 9.24, 9.44], [4.2, 9.52, 2.79], [0.97, 8.99, 0.47], [1.32, 0.11, 5.45], [3.25, 5.78, 1.67], [2.48, 2.49, 3.9], [0.13, 3.38, 0.82], [9.68, 0.76, 5.09], [8.92, 7.24, 6.87], [2.07, 2.72, 7.24], [2.53, 1.96, 8.85], [7.04, 2.72, 2.14], [4.87, 6.97, 8.14], [7.48, 5.01, 4.09], [3.99, 7.93, 9.52], [4.15, 6.09, 3.27], [8.33, 5.64, 7.62], [4.24, 2.54, 3.73], [7.54, 6.1, 0.79], [9.67, 5.67, 6.23], [2.19, 5.28, 8.9], [0.37, 5.39, 3.02], [4.51, 7.49, 6.43], [8.26, 8.19, 3.14], [1.84, 4.09, 4.59], [2.04, 8.82, 4.39], [5.02, 3.9, 9.75], [5.9, 0.89, 7.01], [9.32, 2.14, 4.15], [8.83, 0.74, 7.81]], "Cr": [[3.23, 5.92, 5.22], [4.65, 1.72, 9.53], [1.78, 4.77, 6.63], [9.59, 7.15, 1.58], [1.96, 6.77, 3.14], [9.43, 9.67, 1.91], [3.55, 3.77, 8.2], [4.67, 5.27, 6.84], [5.03, 9.16, 8.12]], "Fe": [[0.99, 1.0, 7.68], [2.2, 9.09, 2.18], [9.52, 9.3, 6.51], [1.24, 5.17, 1.09], [6.69, 6.96, 7.04], [7.03, 6.53, 2.77], [1.15, 1.36, 0.63], [1.07, 0.92, 3.43], [8.26, 7.3, 9.03], [4.96, 9.59, 0.83], [8.81, 4.78, 9.62], [5.77, 2.98, 7.56], [3.01, 3.62, 0.69], [7.05, 0.88, 1.11], [1.13, 2.34, 5.48], [0.09, 8.73, 4.03], [0.79, 8.36, 8.39], [2.77, 9.73, 9.32], [8.95, 2.09, 2.03], [7.45, 8.42, 1.27], [5.98, 7.34, 9.83], [7.39, 9.17, 7.4], [0.41, 6.04, 8.26], [2.81, 9.01, 6.49], [7.96, 0.41, 3.95], [5.63, 1.1, 3.13], [6.44, 5.22, 8.76], [9.43, 4.13, 4.69], [8.18, 1.98, 6.29], [2.15, 7.29, 0.35], [5.47, 9.35, 5.56], [1.09, 7.38, 5.89], [3.85, 8.06, 4.26], [8.97, 9.59, 9.51], [5.37, 4.37, 4.25], [0.95, 3.28, 2.74], [3.76, 1.28, 7.12], [3.37, 0.68, 4.54], [5.48, 5.26, 1.48], [2.8, 6.98, 7.79], [3.53, 3.27, 5.63], [7.03, 1.24, 8.66], [6.94, 3.25, 0.2], [7.17, 4.55, 6.14], [4.32, 7.56, 1.82], [8.48, 4.59, 2.16], [3.21, 1.43, 2.04], [5.1, 2.98, 1.83], [6.14, 8.76, 3.22], [9.49, 3.79, 7.21], [5.64, 2.02, 5.32], [9.06, 6.49, 4.24], [5.78, 6.61, 4.83], [9.08, 2.25, 9.2], [7.68, 8.16, 5.18], [1.15, 3.53, 8.97], [4.01, 5.78, 9.61], [3.23, 4.24, 3.06], [7.4, 2.94, 4.04]]}}, "density": {"method": "The volume that VASP's r²SCAN gave after the learned potential's quench.", "known_error": "Against 31 measured amorphous metals it was 3% high on average, and its root-mean-square error in a change was 9%.", "g_per_cm3": 7.0}}